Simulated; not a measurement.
{"formula": "Ag2MgSnSe4", "space_group": "I-42m", "property": "Seebeck coefficient against doping and temperature", "of": {"carriers": "holes"}, "method": {"name": "Boltzmann equation at a constant relaxation time, on r²SCAN's bands with spin–orbit coupling and without rVV10", "program": "The DFT code and BoltzTraP2 26.3.1", "known_error": "In our tests on 18 doped crystals with gaps under 1 eV in r²SCAN, it missed 76 measured coefficients by 24 μV/K in the median, and nine in ten by under 100."}, "notes": ["BoltzTraP2 interpolated the bands from 138 k-points that symmetry leaves distinct, and misses further points near the edges by about 1 meV.", "The undoped values hang on the gap, and the coefficient above all on the assumption that electrons and holes have the same relaxation time. At 300 K they hold only for a perfect crystal, since a real one's defects can outnumber so few carriers.", "Each mass is that of one parabolic band with as many holes and the same conductivity or Seebeck coefficient. Those are of the holes alone, and count the undoped crystal's own among them.", "The values without an axis are for grains of all orientations side by side.", "While one sign of carrier conducts, the coefficient depends on how the relaxation time changes with energy, and not on its length. The second set of values has scattering in proportion to the density of states, which in doped crystals missed measurements by more, nearly always falling short, and sometimes had the wrong sign.", "Doping only moves the Fermi level in the static crystal's bands, which is crude at 10²¹ per cm³. Phonon drag and polarons are left out, and whether the crystal can be so doped or so heated isn't calculated.", "The remaining notes are on the crystal's structure and ground state.", "r²SCAN+rVV10 puts Cu's and Ag's filled d levels too high, so such a compound's gap is typically 0.6 to 1.1 eV too narrow, and can close."], "caution": "Some of these results are doubtful; see the notes after them.", "values": {"net_doping_per_cm3": [1e+18, 1e+19, 1e+20, 1e+21], "seebeck_coefficient_microvolt_per_K": {"300 K": [513, 327, 172, 72], "600 K": [295, 460, 278, 133], "900 K": [-139, 269, 342, 173]}, "seebeck_coefficient_with_scattering_by_density_of_states_microvolt_per_K": {"300 K": [344, 165, 82, 4], "600 K": [-403, 182, 154, 41], "900 K": [-236, -297, 90, 81]}, "seebeck_coefficient_by_axis_microvolt_per_K": {"a": {"300 K": [507, 323, 176, 77], "600 K": [300, 467, 286, 141], "900 K": [-129, 284, 352, 181]}, "c": {"300 K": [528, 335, 164, 56], "600 K": [283, 441, 257, 105], "900 K": [-165, 222, 313, 144]}}, "conductivity_over_relaxation_time_1e18_per_ohm_m_s": {"300 K": [0.033, 0.32, 3.0, 26], "600 K": [0.043, 0.28, 2.7, 24], "900 K": [0.39, 0.36, 2.4, 21]}, "conductivity_over_relaxation_time_by_axis_1e18_per_ohm_m_s": {"a": {"300 K": [0.036, 0.34, 3.1, 29], "600 K": [0.047, 0.31, 3.0, 27], "900 K": [0.43, 0.4, 2.7, 25]}, "c": {"300 K": [0.028, 0.28, 2.7, 19], "600 K": [0.036, 0.23, 2.2, 16], "900 K": [0.32, 0.27, 1.7, 14]}}, "undoped_seebeck_coefficient_microvolt_per_K": {"300 K": -553, "600 K": -268, "900 K": -173}, "undoped_seebeck_coefficient_with_scattering_by_density_of_states_microvolt_per_K": {"300 K": -720, "600 K": -350, "900 K": -222}, "undoped_seebeck_coefficient_by_axis_microvolt_per_K": {"a": {"300 K": -558, "600 K": -266, "900 K": -165}, "c": {"300 K": -540, "600 K": -274, "900 K": -194}}, "undoped_conductivity_over_relaxation_time_1e18_per_ohm_m_s": {"300 K": 0.00027, "600 K": 0.058, "900 K": 0.45}, "undoped_conductivity_over_relaxation_time_by_axis_1e18_per_ohm_m_s": {"a": {"300 K": 0.0003, "600 K": 0.063, "900 K": 0.48}, "c": {"300 K": 0.00022, "600 K": 0.048, "900 K": 0.37}}, "undoped_carriers_of_each_sign_per_cm3": {"300 K": 1000000000000000.0, "600 K": 2.7e+17, "900 K": 2.5e+18}, "fermi_level_below_the_valence_band_top_eV": {"300 K": [-0.07, -0.01, 0.07, 0.22], "600 K": [-0.23, -0.11, 0.02, 0.19], "900 K": [-0.34, -0.24, -0.06, 0.15]}, "conductivity_mass_in_electron_masses": {"300 K": [0.84, 0.87, 0.94, 1.1], "600 K": [1.0, 1.0, 1.0, 1.2], "900 K": [1.2, 1.2, 1.2, 1.3]}, "seebeck_mass_in_electron_masses": {"300 K": [1.2, 1.3, 1.6, 2.5], "600 K": [1.9, 1.9, 2.0, 2.6], "900 K": [2.2, 2.2, 2.3, 2.5]}, "highest_power_factor_over_relaxation_time_1e10_W_per_m_K2_s": {"300 K": 13, "600 K": 42, "900 K": 63}, "doping_at_that_power_factor_per_cm3": {"300 K": 1e+21, "600 K": 1e+21, "900 K": 1e+21}, "seebeck_coefficient_at_that_power_factor_microvolt_per_K": {"300 K": 72, "600 K": 133, "900 K": 173}, "with_a_coefficient_of_at_least_100_microvolt_per_K": {"highest_power_factor_over_relaxation_time_1e10_W_per_m_K2_s": {"300 K": 11}, "doping_at_that_power_factor_per_cm3": {"300 K": 4e+20}, "seebeck_coefficient_at_that_power_factor_microvolt_per_K": {"300 K": 100}}, "gap_of_these_bands_eV": 0.43}, "structure": {"cell": {"a": 5.906, "c": 12.373}, "sites": [["Ag", "4d", 0, 0.5, 0.25], ["Mg", "2a", 0, 0, 0], ["Sn", "2b", 0, 0, 0.5], ["Se", "8i", 0.2475, 0.2475, 0.3788]], "relaxed_in": "r²SCAN+rVV10", "starting_structure": "a calculated one, made by putting other elements into a structure from the Materials Project or the Crystallography Open Database and relaxing it with the learned potential PET-OMat"}, "ground_state": {"method": "r²SCAN+rVV10", "program": "dft", "energy_above_hull_meV_per_atom": 32, "magnetic_order": "none"}, "notes_on_the_results": {"notes": ["The undoped crystal's own electrons and holes change the coefficient by 10 μV/K or more up to 10¹⁸ per cm³ at 600 K and up to 10¹⁹ at 900 K, and the second set's often at heavier doping and lower temperature too. Those values, of which some even have their sign reversed, hang on the gap, and on giving electrons and holes the same relaxation time. r²SCAN usually makes a gap too narrow. HSE06 gives these bands a gap of 0.97 eV.", "The bands have a gap of 0.43 eV, against a gap of 0.48 eV without spin–orbit coupling.", "Within 0.3 eV of their top, the valence bands have maxima at Γ (one valley), at Γ (one valley, 0.08 eV lower) and at the zone-boundary point k = (0.5, 0.5, 0) (2 valleys, 0.25 eV lower). Here k is in the reciprocal axes of the conventional cell. Valleys with a barrier of under 15 meV between them count as one.", "The highest power factor is sought among the dopings of 10¹⁷ to 10²¹ per cm³ that give the coefficient the carriers' own sign, and leave the Fermi level within 0.5 eV of the gap. At 300, 600 and 900 K it is still rising at one of those limits. At 300 K its coefficient is under 100 μV/K in size, so the carriers' own conduction of heat would leave a poor thermoelectric.", "The remaining notes are on the crystal's structure and ground state.", "Another structure of this formula, one from Alexandria in space group I-4, lies 13 meV per atom below the crystal."]}, "run_times": {"this_property": ["r²SCAN single point, 2 runs (8 atoms): 8 s (75 k-points) and 13 s (200 k-points) on 4 vCPUs (AMD EPYC).", "r²SCAN single point with band energies, 2 runs (8 atoms, 147 k-points): 10 s (bands at 3 k-points) and 21 s (bands at 70 k-points) on 4 vCPUs (AMD EPYC).", "r²SCAN+SOC single point with band energies, 4 runs (8 atoms, 5×5×5 k-mesh): from 34 s (bands at 12 k-points) to 1.8 min (bands at 86 k-points) on 4 vCPUs, summing to 4.2 min.", "BoltzTraP2, band interpolation and Boltzmann transport (8 atoms, 10 bands, 138 irreducible k-points): 8 s on 4 vCPUs (Intel Xeon).", "BoltzTraP2, band interpolation and search for valleys (8 atoms, 10 bands, 138 irreducible k-points): 7 s on 4 vCPUs (Intel Xeon).", "Together these used 21 vCPU-minutes."]}}